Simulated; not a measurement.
{"formula": "UO2(H2AsO4)2·H2O", "space_group": "C2/c", "property": "spin–orbit splittings at the band edges", "method": {"name": "r²SCAN with spin–orbit coupling", "program": "dft", "known_error": "In our tests on 11 semiconductors with no atom heavier than tellurium, r²SCAN's split-off energies were typically 5% under the measured ones (in Carrier and Wei, arXiv:cond-mat/0403409), while its gaps are usually too narrow, and its spin splittings have had only one test against measurement (Sakano et al., arXiv:1205.3005)."}, "notes": ["The bands, and so the gap, were made self-consistent with spin–orbit coupling, with no atom moved.", "The crystal has an inversion, which with time reversal keeps every level twofold, so no band's spins are split.", "Coordinates of k are in the reciprocal axes of the conventional cell.", "The remaining notes are on the crystal's structure and ground state.", "Where empty 5f levels set the gap, that in r²SCAN+rVV10 can be far narrower than a hybrid functional's, and we haven't tested it against measurement.", "With spin–orbit coupling a gap in r²SCAN+rVV10 is usually too narrow, so it needn't be nearer the real one than the gap without."], "values": {"r²SCAN_gap_without_the_coupling_eV": 2.87, "r²SCAN_gap_with_the_coupling_eV": 2.54, "valence_top_at": "zone-boundary point k = (1, 0, 0)", "conduction_bottom_at": "zone-boundary point k = (1, 0, 0)", "valence_spin_splitting_meV": 0, "valence_spin_splitting_coefficient_α_eV_Å": 0, "conduction_spin_splitting_meV": 0, "conduction_spin_splitting_coefficient_α_eV_Å": 0}, "structure": {"cell": {"a": 13.091, "b": 8.765, "c": 8.896, "beta": 125.12}, "sites": [["U", "4e", 0, 0.1519, 0.25], ["H", "8f", 0.028, 0.1883, 0.6917], ["H", "8f", 0.0986, 0.399, 0.0815], ["H", "8f", 0.2432, 0.1081, 0.2207], ["As", "8f", 0.1861, 0.4935, 0.94], ["O", "4e", 0, 0.8758, 0.25], ["O", "8f", 0.0541, 0.1546, 0.4853], ["O", "8f", 0.0726, 0.4122, 0.9526], ["O", "8f", 0.1243, 0.364, 0.2859], ["O", "8f", 0.1998, 0.0536, 0.3488], ["O", "8f", 0.2297, 0.3515, 0.8566]], "relaxed_in": "r²SCAN+rVV10", "starting_structure": "a calculated one from the Materials Project"}, "ground_state": {"method": "r²SCAN+rVV10", "program": "dft", "energy_above_hull_meV_per_atom": 0, "magnetic_order": "none"}, "notes_on_the_results": {"notes": ["Without the coupling, the valence edge at the zone-boundary point k = (1, 0, 0) has three levels within 269 meV. With it, the second pair of levels there lies 162 meV lower than the first, and the third 392 meV lower. The closest fit to one threefold level has a split-off energy of 241 meV. That doesn't count as a value, since without the coupling another level lies only 43 meV beyond them, and may be among those pairs.", "Without the coupling, the conduction edge isn't a threefold level that lies clear of the other bands, so it gets no split-off energy."]}, "run_times": {"this_property": ["r²SCAN single point (40 atoms, 24 k-points): 21 s on 4 vCPUs (AMD EPYC).", "r²SCAN single point (40 atoms, 100 k-points): 20 s on 16 vCPUs (AMD EPYC).", "r²SCAN single point with band energies, 2 runs (40 atoms, 24 k-points): 16 s (bands at 33 k-points) and 27 s (bands at 74 k-points) on 16 vCPUs (AMD EPYC).", "r²SCAN+SOC single point with band energies (40 atoms, 24 k-points, with a search for the band edges over many further k-points): 18 min on 16 vCPUs (AMD EPYC).", "Together these used 5.1 vCPU-hours."]}}